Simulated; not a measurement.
{"formula": "CaSi2", "space_group": "P6/mmm", "property": "relaxed structure and formation energy", "method": {"name": "r²SCAN", "program": "dft", "known_error": "On alloys and other crystals with few anions or none in our tests, it missed measured formation enthalpies by 0.05 eV per atom and volumes by 1.5% on average. Its competing phases and elements may have used one too. Put on one zero, their energies agreed within 0.13 meV per atom in nine of ten, but about one magnetic run in fifty ended in another state."}, "notes": ["A learned potential took the relaxation's first steps, and DFT finished it. No distortion of lower symmetry was looked for, except any that an order of spins or orbitals brings, so the crystal may be unstable against one.", "The hull is built from a list of measured and predicted phases of these elements, in the same method. Most of those were relaxed by a learned potential and then loosely by DFT, which in a few left the potential's cell as it was.", "The states at the Fermi level are averaged over about 0.1 eV.", "The formation energy is relative to fcc Ca and diamond Si."], "values": {"formation_energy_eV_per_atom": -0.337, "energy_above_hull_meV_per_atom": 94, "cohesive_energy_eV_per_atom": 4.14, "band_gap_eV": 0.0, "states_at_fermi_level_per_eV_per_atom": 0.51, "unenhanced_sommerfeld_coefficient_mJ_per_K2_per_mol_of_atoms": 1.2, "density_g_per_cm3": 2.62, "volume_Å3_per_atom": 20.37, "magnetic_order": "none", "dimensions_of_bonding": 3, "is_polar": false, "nearest_neighbours_Å": {"Si–Si": 2.33, "Ca–Si": 3.18}, "neighbours": {"Ca": "12 Si at 3.18 Å", "Si": "3 Si at 2.33 Å and 6 Ca at 3.18 Å"}, "lowest_mixture_of_other_formulas": [{"formula": "Ca3Si4", "space_group": "P6_3/m", "share_of_atoms": 0.778, "formation_energy_eV_per_atom": -0.534, "structure_is_from": "the Materials Project"}, {"formula": "Si", "share_of_atoms": 0.222}], "energy_above_that_mixture_meV_per_atom": 78}, "measured": ["Measured on CaSi2 (6-layer polytype, R-3m): band gap 0 eV (metallic, no gap).", "Measured on CaSi2 (3-layer polytype, R-3m): band gap 0 eV (metallic, no gap).", "Measured on CaSi2 (Cc type, tetragonal): band gap 0 eV (a metal, no gap).", "Measured on CaSi2 (C12, R-3m): density 2.5 g/cm³.", "Measured on CaSi2 (R-3m): density 2.5 g/cm³ (298 K).", "Measured on CaSi2 (6-layer polytype, R-3m): formation enthalpy -113.4 kJ/mol (powder, 298 K, Knudsen effusion mass spectrometry and microbalance).", "Measured on CaSi2 (6-layer polytype, R-3m): formation enthalpy -113.4 kJ/mol, or -0.3918 eV/atom (powder, 298 K, Knudsen effusion mass spectrometry and microbalance).", "Measured on CaSi2 (R-3m): formation enthalpy -151.04 kJ/mol, or -0.52181 eV/atom.", "Measured on CaSi2 (P-3m1): volume 22.25 Å³/atom (diffraction)."], "structure": {"cell": {"a": 4.04, "c": 4.325}, "sites": [["Ca", "1a", 0, 0, 0], ["Si", "2d", "1/3", "2/3", 0.5]], "relaxed_in": "r²SCAN", "before_relaxation": {"source": "a calculated one from the Open Quantum Materials Database", "space_group": "P6/mmm", "cell": {"a": 4.086, "c": 4.261}, "sites": [["Ca", "1a", 0, 0, 0], ["Si", "2d", "1/3", "2/3", 0.5]]}}, "notes_on_the_results": {"notes": ["The crystal lies 94 meV per atom above another structure of this formula, one from the Materials Project in space group R-3m. That structure has a formation energy of −0.431 eV per atom and 21.9 Å³ per atom, and is listed with 6 atoms in its primitive cell. On its own mesh of k-points, that structure's gap is zero in r²SCAN.", "No moments survive from a start with parallel spins."]}, "run_times": {"relaxation_and_ground_state": ["r²SCAN single point, 3 runs (3 atoms): from 5 s (648 k-points, light settings) to 7 s (6×6×6 k-mesh, spin-polarised) on 4 vCPUs (AMD EPYC), summing to 18 s.", "r²SCAN relaxation (3 atoms, 9×9×9 k-mesh, 4 steps): 9 s on 4 vCPUs (AMD EPYC).", "r²SCAN relaxation (3 atoms, 4,624 k-points, 5 steps): 8 s on 16 vCPUs (AMD EPYC).", "r²SCAN single point with band energies (3 atoms, 900 k-points, bands at 258 k-points): 7 s on 4 vCPUs (AMD EPYC).", "Together these used 4.4 vCPU-minutes."]}}